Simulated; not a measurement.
{"formula": "Cs2AgF4", "space_group": "Cmce", "property": "relaxed structure and ground state", "method": {"name": "optB88-vdW", "program": "VASP 6.6.1", "in_general": "The crystal is relaxed with density functional theory in VASP, a plane-wave PAW code, using optB88-vdW, a nonlocal van der Waals functional, with spin. DFT starts from a learned potential's guess (PET-MAD or PET-OMat) where that lies near the starting structure, and from the starting structure too where the guess goes far. A few collinear magnetic orders are tried wherever a moment survives, and the relaxation keeps the starting symmetry unless such an order lowers it. All this is at 0 K, for perfectly ordered crystals, without zero-point energy, spin–orbit coupling or a Hubbard U. VASP gives the energies, forces and stresses, and our own optimiser moves the atoms and the cell, with the stress corrected for the finite cutoff.", "caveats": ["An early structure has it in I4/mmm. This is the accepted orthorhombic one, with long and short Ag–F bonds in each layer."]}, "values": {"volume_Å3_per_atom": 21.15, "density_g_per_cm3": 5.04, "formation_energy_eV_per_atom": -2.301, "band_gap_eV": 0.37, "least_direct_gap_eV": 0.4, "magnetic_order": "antiferromagnetic", "net_spin_moment_μB_per_formula_unit": 0.0, "largest_atomic_spin_moment_μB": 0.43}, "structure": {"cell": {"a": 14.433, "b": 6.406, "c": 6.405}, "sites": [["Cs", "8d", 0.3558, 0, 0], ["Ag", "4a", 0, 0, 0], ["F", "8d", 0.1513, 0, 0], ["F", "8f", 0, 0.2354, 0.2356]], "relaxed_in": "optB88-vdW", "starting_structure": "a calculated one from the Materials Project", "before_relaxation": {"space_group": "Cmce", "cell": {"a": 14.291, "b": 6.435, "c": 6.434}, "sites": [["Cs", "8d", 0.3566, 0, 0], ["Ag", "4a", 0, 0, 0], ["F", "8d", 0.1494, 0, 0], ["F", "8f", 0, 0.2325, 0.2307]]}}, "notes_on_the_results": {"notes": ["Relaxed Cs₂AgF₄: space group Cmce, 14 atoms in the primitive cell, 21.15 Å³ per atom, 5.04 g/cm³", "Neighbours: Cs has 9 F (1 at 2.95, 4 at 3.08 and 4 at 3.20 Å). Ag has 6 F (2 at 2.13, 2 at 2.18 and 2 at 2.40 Å) [AgF₆ octahedron, uneven bonds]. F1 has 1 Ag at 2.18 Å and 5 Cs (1 at 2.95 and 4 at 3.20 Å). F2 has 2 Ag at 2.13 and 2.40 Å (180° apart) and 4 Cs at 3.08 Å. The shortest Cs–Ag distance is 3.82 Å.", "DFT ends in this structure both from the starting structure and from a learned potential's guess.", "Formation energy: −2.301 eV per atom, from bcc Cs (space group Im-3m), fcc Ag (space group Fm-3m) and F₂ molecules.", "Magnetism: antiferromagnetic, with no net moment. Spins are opposed in half of the Ag–Ag pairs at 4.53 Å and in half at 6.41 Å. The pairs that F bridges at over 140° are Ag–F–Ag at 4.53 Å (180°), half opposed. The moments within atomic spheres, whose radii are about 0.4 of each atom's shortest bond and so grow with it, are Ag ±0.43, F1 ±0.10, F2 ±0.10 μB.", "This is the lowest state found from nine collinear starts. On the structure relaxed from parallel spins, rougher runs with fewer k-points give the states these energies in meV per Ag, by the share of Ag–Ag pairs that are opposed: this order (half at 4.55 Å, half at 6.44 Å and all at 7.87 Å), −9.4; none at 4.55 Å, none at 6.44 Å and all at 7.87 Å, −5.3; half at 4.55 Å, half at 6.44 Å and half at 7.87 Å, −4.8; half at 4.55 Å, half at 6.44 Å and none at 7.87 Å, −4.7; parallel, 0; all at 4.55 Å, none at 6.44 Å and all at 7.87 Å, +19.4. With each relaxed and with the full k-points, this state lies 5.2 meV per Ag below parallel spins. The list leaves out further states, from +8.6 up.", "Band gap (optB88-vdW): 0.37 eV, indirect. The least direct gap is 0.40 eV. That is in the zone of the magnetic cell, which is twice as large as the crystal's primitive cell and folds its bands."]}, "run_times": {"this_calculation": ["VASP, optB88-vdW single point, 10 runs (14 atoms): from 60 s (36 k-points, light settings) to 6.7 min (128 k-points, spin-polarised) on 16 vCPUs, summing to 25 min.", "VASP, optB88-vdW single point, 8 runs (28 atoms, spin-polarised): from 2.6 min (18 k-points, light settings) to 11 min (48 k-points) on 32 vCPUs, summing to 47 min.", "The learned potential PET-OMat, finite-difference Hessian to precondition DFT's relaxation, 6 runs: from 9 s (14 atoms) to 10 s (28 atoms) on 4 vCPUs (AMD EPYC), summing to 59 s.", "VASP, optB88-vdW relaxation, 3 runs (14 atoms, spin-polarised): from 5.9 min (16 k-points, 3 steps) to 18 min (72 k-points, 7 steps) on 16 vCPUs, summing to 36 min.", "VASP, optB88-vdW relaxation, 4 runs (28 atoms, spin-polarised, 3 steps): from 21 min (45 k-points) to 27 min (48 k-points) on 32 vCPUs, summing to 93 min.", "VASP, optB88-vdW single point with band energies (28 atoms, 48 k-points, bands at 105 k-points, spin-polarised): 29 min on 32 vCPUs (Intel Xeon).", "Together these used 107 vCPU-hours."]}}